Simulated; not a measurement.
{"formula": "Ni2MnIn", "space_group": "Fm-3m", "property": "relaxed structure and ground state", "method": {"name": "rVV10", "program": "VASP 6.6.1", "in_general": "The crystal is relaxed with density functional theory in VASP, a plane-wave PAW code, using rVV10, a nonlocal van der Waals functional, with spin. DFT starts from a learned potential's guess (PET-MAD or PET-OMat) where that lies near the starting structure, and from the starting structure too where the guess goes far. A few collinear magnetic orders are tried wherever a moment survives, and the relaxation keeps the starting symmetry unless such an order lowers it. All this is at 0 K, for perfectly ordered crystals, without zero-point energy, spin–orbit coupling or a Hubbard U. VASP gives the energies, forces and stresses, and our own optimiser moves the atoms and the cell, with the stress corrected for the finite cutoff.", "caveats": ["This functional's exchange is a GGA's, which makes a magnetic insulator's gap far too narrow, or closes it. In our test rev-vdW-DF2 gave NiCl₂ 1.0 eV, where HSE06 gave 4.2."]}, "notes": ["This functional's exchange is a GGA's, which makes a magnetic insulator's gap far too narrow, or closes it. In our test rev-vdW-DF2 gave NiCl₂ 1.0 eV, where HSE06 gave 4.2."], "values": {"volume_Å3_per_atom": 14.05, "density_g_per_cm3": 8.48, "formation_energy_eV_per_atom": -0.035, "band_gap_eV": 0.0, "magnetic_order": "ferromagnetic", "net_spin_moment_μB_per_formula_unit": 4.15, "largest_atomic_spin_moment_μB": 3.45}, "structure": {"cell": {"a": 6.081}, "sites": [["Ni", "8c", 0.25, 0.25, 0.25], ["Mn", "4a", 0, 0, 0], ["In", "4b", 0.5, 0.5, 0.5]], "relaxed_in": "rVV10", "starting_structure": "a measured one from the Crystallography Open Database", "before_relaxation": {"space_group": "Fm-3m", "cell": {"a": 6.075}, "sites": [["Ni", "8c", 0.25, 0.25, 0.25], ["Mn", "4a", 0, 0, 0], ["In", "4b", 0.5, 0.5, 0.5]]}}, "measured": ["Measured at an unlisted temperature: a = 6.075 Å (Buschow et al., Journal of Magnetism and Magnetic Materials 38, 1, 1983; COD 1537968). The relaxed volume is 0.3% larger."], "notes_on_the_results": {"notes": ["Relaxed Ni₂MnIn: space group Fm-3m, 4 atoms in the primitive cell, 14.05 Å³ per atom, 8.48 g/cm³", "Neighbours: Ni has 4 In at 2.63 Å, 4 Mn at 2.63 Å and 6 Ni at 3.04 Å. Mn has 8 Ni at 2.63 Å and 6 In at 3.04 Å. In has 8 Ni at 2.63 Å and 6 Mn at 3.04 Å.", "Formation energy: −0.035 eV per atom, from ferromagnetic fcc Ni (space group Fm-3m), antiferromagnetic γ-Mn (space group I4/mmm, not its usual form) and fcc In (space group Fm-3m, not its usual form).", "Magnetism: ferromagnetic, with a net moment of 4.15 μB per formula unit (μ₀M = 0.859 T). The moments within atomic spheres, whose radii are about 0.4 of each atom's shortest bond and so grow with it, are Ni 0.35, Mn 3.45 μB.", "This is the lowest state found from six collinear starts. On the structure relaxed from parallel spins, rougher runs with fewer k-points give the states these energies in meV per Mn, by the share of Mn–Mn pairs that are opposed: parallel, 0; 1/4 at 4.30 Å and half at 6.08 Å, +42; 2/3 at 4.30 Å and 1/3 at 6.08 Å, +50; half at 4.30 Å and all at 6.08 Å, +53. With each relaxed and with the full k-points, the best other state of short period lies 57 meV per Mn higher. An order that turns over less often, as with two layers up and two down, or unevenly, as with one spin in four, lies closer to parallel spins, at +42 meV per Mn in the rougher runs, but isn't counted as the best other state. The list leaves out further states, from +60 up.", "Band gap (rVV10): none, so it is a metal. The density of states at the Fermi level, averaged over about 0.1 eV, is 0.69 per eV per atom. Its spin polarisation is 31%, in favour of the minority spin."]}, "run_times": {"this_calculation": ["VASP, rVV10 single point, 7 runs (spin-polarised): from 25 s (4 atoms, 432 k-points, light settings) to 2.9 min (8 atoms, 500 k-points) on 16 vCPUs, summing to 8.5 min.", "VASP, rVV10 single point, 2 runs (16 atoms, 128 k-points, spin-polarised, light settings): 4.3 to 5.7 min each on 32 vCPUs (Intel Xeon).", "The learned potential PET-OMat, finite-difference Hessian to precondition DFT's relaxation, 3 runs: from 7 s to 10 s (both of those: 4 atoms) on 4 vCPUs (Intel Xeon), summing to 25 s.", "VASP, rVV10 relaxation, 3 runs (spin-polarised, 3 steps): from 2.4 min (4 atoms, 7×7×7 k-mesh) to 7.0 min (8 atoms, 500 k-points) on 16 vCPUs, summing to 13 min.", "VASP, rVV10 single point with band energies (4 atoms, 2,000 k-points, bands at 72 k-points, spin-polarised): 77 s on 16 vCPUs (AMD EPYC).", "Together these used 11 vCPU-hours."]}}